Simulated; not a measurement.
{"formula": "IrF4", "space_group": "Fdd2", "property": "Bader charges", "method": {"name": "r²SCAN, with Bader's analysis of the density", "program": "our DFT code", "known_error": "In our tests on over 100 crystals, our DFT code's and VASP's mean charges of an element differed by 0.01 e in the median, and by about 0.3 e at most, in perchlorates, where our DFT code's match a calculation with all the electrons."}, "notes": ["Sites are numbered by element in the order of the structure's list, and are given only where an element's atoms differ by 0.05 e or more.", "A Bader charge is not an oxidation state: in a salt it's usually smaller, and in an alloy it also counts how the atoms share the space.", "Our own script averages the atoms' charges, and gives any maximum of the density on a bond between two like atoms of a non-metal or metalloid to those atoms.", "The values leave out spin–orbit coupling.", "The remaining notes are on the crystal's structure and ground state.", "The ground state's two gaps alone don't show whether spin–orbit coupling has inverted the bands.", "With spin–orbit coupling a gap in r²SCAN is usually too narrow, unless the bands are inverted, so it needn't be nearer the real one than the gap without.", "The magnetic orders were compared without spin–orbit coupling, which is strong on Ir, and can change which is lowest.", "r²SCAN can choose the wrong magnetic order, or give one to a crystal that really has none."], "caution": "The crystal's structure or ground state is in some doubt; see the notes after the results.", "structure": {"cell": {"a": 9.23, "b": 9.689, "c": 5.731}, "sites": [["Ir", "8a", 0, 0, 0], ["F", "16b", 0.1249, 0.1686, 0.9963], ["F", "16b", 0.1231, 0.4192, 0.7172]], "relaxed_in": "r²SCAN", "starting_structure": "a calculated one from the Materials Project"}, "values": {"mean_charges_e": {"Ir": 2.17, "F": -0.54}, "charges_of_unlike_sites_e": {"F1": -0.57, "F2": -0.51}, "mean_basin_volumes_Å3": {"Ir": 12.2, "F": 13.0}}, "ground_state": {"method": "r²SCAN", "program": "our DFT code", "energy_above_hull_meV_per_atom": 0, "magnetic_order": "ferromagnetic"}, "notes_on_the_results": {"notes": ["The remaining notes are on the crystal's structure and ground state.", "Without a U, the gap in r²SCAN of a compound with moments on an open d shell can be several times too narrow."]}, "run_times": {"this_property": ["Our DFT code, r²SCAN single point with Bader charges (10 atoms, 384 k-points, spin-polarised): 69 s on 4 vCPUs (Intel Xeon)."]}}